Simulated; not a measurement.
{"formula": "Zn2MoO4(SeO3)", "space_group": "P2_1", "property": "relaxed structure and ground state", "method": {"name": "vdW-DF3-opt2", "program": "VASP 6.6.1", "in_general": "The crystal is relaxed with density functional theory in VASP, a plane-wave PAW code, using vdW-DF3-opt2, a nonlocal van der Waals functional, with spin. DFT starts from a learned potential's guess (PET-MAD or PET-OMat) where that lies near the starting structure, and from the starting structure too where the guess goes far. A few collinear magnetic orders are tried wherever a moment survives, and the relaxation keeps the starting symmetry unless such an order lowers it. All this is at 0 K, for perfectly ordered crystals, without zero-point energy, spin–orbit coupling or a Hubbard U. VASP gives the energies, forces and stresses, and our own optimiser moves the atoms and the cell, with the stress corrected for the finite cutoff."}, "structure": {"cell": {"a": 5.157, "b": 8.309, "c": 7.242, "beta": 99.02}, "sites": [["Zn", "2a", 0.0298, 0, 0.2705], ["Zn", "2a", 0.4409, 0.1799, 0.9843], ["Mo", "2a", 0.4285, 0.6664, 0.4852], ["Se", "2a", 0.0357, 0.8816, 0.8793], ["O", "2a", 0.1688, 0.3466, 0.9528], ["O", "2a", 0.2052, 0.7002, 0.8748], ["O", "2a", 0.2256, 0.5115, 0.5521], ["O", "2a", 0.2486, 0.8472, 0.4517], ["O", "2a", 0.2599, 0.9797, 0.0475], ["O", "2a", 0.2896, 0.191, 0.3368], ["O", "2a", 0.4786, 0.1097, 0.7319]], "relaxed_in": "vdW-DF3-opt2", "starting_structure": "a measured one from the Crystallography Open Database", "before_relaxation": {"space_group": "P2_1", "cell": {"a": 5.181, "b": 8.324, "c": 7.154, "beta": 98.41}, "sites": [["Zn", "2a", 0.0326, 0, 0.2727], ["Zn", "2a", 0.4387, 0.1808, 0.9939], ["Mo", "2a", 0.4259, 0.6681, 0.4849], ["Se", "2a", 0.0429, 0.8792, 0.8822], ["O", "2a", 0.1622, 0.3446, 0.9532], ["O", "2a", 0.2018, 0.6987, 0.8757], ["O", "2a", 0.2207, 0.5145, 0.5447], ["O", "2a", 0.2507, 0.8475, 0.4551], ["O", "2a", 0.2667, 0.9731, 0.0444], ["O", "2a", 0.304, 0.1872, 0.3297], ["O", "2a", 0.4735, 0.1173, 0.7305]]}}, "values": {"volume_Å3_per_atom": 13.93, "density_g_per_cm3": 4.53, "formation_energy_eV_per_atom": -1.602, "band_gap_eV": 3.61, "least_direct_gap_eV": 3.61, "magnetic_order": "none"}, "measured": ["Measured at 293 K: a = 5.181 Å, b = 8.324 Å, c = 7.154 Å and β = 98.41° (Nguyen et al., Inorganic Chemistry, 2011; COD 4325286). The relaxed volume is 0.4% larger. In the measured cell, the relaxed fractional coordinates put every atom within 0.11 Å of its measured place."], "notes_on_the_results": {"notes": ["Relaxed Zn₂MoO₄(SeO₃): space group P2_1, 22 atoms in the primitive cell, 13.93 Å³ per atom, 4.53 g/cm³", "Neighbours: Zn1 has 6 O at 1.98 to 2.22 Å [ZnO₆ octahedron, uneven bonds, angles 69 to 106°]. Zn2 has 4 O (1 at 1.95, 2 at 1.96 and 1 at 2.00 Å) [ZnO₄, with angles of 95 to 126°]. Mo has 4 O at 1.76 to 1.80 Å [MoO₄ tetrahedron]. Se has 3 O (1 at 1.74 and 2 at 1.75 Å) [SeO₃ trigonal pyramid]. O1 and O5 have 1 Se at 1.74 to 1.75 Å and 2 Zn at 1.96 to 2.18 Å. O2 has 1 Se at 1.75 Å and 2 Zn at 1.95 and 2.22 Å. O3, O4, O6 and O7 have 1 Mo at 1.76 to 1.80 Å and 1 Zn at 1.96 to 2.08 Å (Mo–O–Zn 120 to 148°). The shortest Zn–Mo distance is 3.36 Å and Zn–Zn 3.52 Å.", "Formation energy: −1.602 eV per atom, from hcp Zn (space group P6_3/mmc), bcc Mo (space group Im-3m), trigonal Se (space group P3_121) and O₂ molecules.", "Magnetism: no moments survive from a start with parallel spins.", "Band gap (vdW-DF3-opt2): 3.61 eV, direct, at Γ. The valence bands are as high at a point near k = (0.07, 0.06, 0.14), to within 0.01 eV. Here k is in the reciprocal axes of the conventional cell."]}, "run_times": {"this_calculation": ["The learned potential PET-MAD, first guess at the structure, which DFT may not use (22 atoms): 18 s on 4 vCPUs (AMD EPYC).", "VASP, vdW-DF3-opt2 single point, 2 runs (22 atoms): 90 s (20 k-points, spin-polarised, light settings) and 2.2 min (72 k-points) on 32 vCPUs.", "The learned potential PET-OMat, finite-difference Hessian to precondition DFT's relaxation (22 atoms): 12 s on 4 vCPUs (AMD EPYC).", "VASP, vdW-DF3-opt2 relaxation (22 atoms, 20 k-points, 5 steps): 4.2 min on 32 vCPUs (AMD EPYC).", "VASP, vdW-DF3-opt2 single point with band energies (22 atoms, 36 k-points, bands at 110 k-points): 4.4 min on 32 vCPUs (Intel Xeon).", "Together these used 6.6 vCPU-hours."]}}